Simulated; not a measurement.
{"formula": "CaTe3O8", "space_group": "C2/c", "property": "effective masses", "method": {"name": "r²SCAN without spin–orbit coupling or phonons, as the bare bands' conductivity masses, averaged over each edge's carriers at 300 K", "program": "The DFT code and BoltzTraP2 26.3.1", "known_error": "In our tests against HSE06 with spin–orbit coupling, r²SCAN's mean masses were 8% off for the electrons of 12 semiconductors and 13% off for the holes of nine, which were mostly too light."}, "notes": ["A carrier's mass is the harmonic mean over directions.", "The distance to the next band is the least at one k-point, among the states within 0.1 eV of the edge.", "Spin–orbit coupling on its heavy atoms can change the masses markedly.", "Coordinates of k are in the reciprocal axes of the conventional cell.", "The remaining notes are on the crystal's structure and ground state.", "The gap in r²SCAN is typically 20 to 30% too narrow, by our tests."], "values": {"electron_mass_mₑ": 0.56, "electron_masses_by_direction_mₑ": {"at 10° from the normal to the bc plane": 0.33, "at 10° from c": 0.79, "along b": 0.98}, "electron_density_of_states_mass_mₑ": 0.59, "effective_density_of_conduction_states_at_300_K_per_cm3": 1.1e+19, "conduction_bottom_at": "zone-boundary point k = (1, 0, 0)", "distance_to_the_next_conduction_band_eV": 0.07, "hole_mass_mₑ": 1.2, "hole_masses_by_direction_mₑ": {"at 12° from a": 0.6, "along b": 2.2, "at 12° from the normal to the ab plane": 3.4}, "hole_density_of_states_mass_mₑ": 6.0, "effective_density_of_valence_states_at_300_K_per_cm3": 3.7e+20, "valence_top_at": "near k = (0.82, 0.26, −0.66)", "distance_to_the_next_valence_band_eV": 0.0}, "structure": {"cell": {"a": 12.578, "b": 5.691, "c": 10.031, "beta": 115.73}, "sites": [["Ca", "4e", 0, 0.4384, 0.25], ["Te", "4a", 0, 0, 0], ["Te", "8f", 0.2162, 0.0878, 0.8581], ["O", "8f", 0.0806, 0.2178, 0.662], ["O", "8f", 0.0988, 0.242, 0.1178], ["O", "8f", 0.1047, 0.0919, 0.4078], ["O", "8f", 0.1843, 0.3955, 0.9103]], "relaxed_in": "r²SCAN", "starting_structure": "a measured one from the Crystallography Open Database"}, "ground_state": {"method": "r²SCAN", "program": "dft", "energy_above_hull_meV_per_atom": 0, "magnetic_order": "none"}, "notes_on_the_results": {"notes": ["The remaining notes are on the crystal's structure and ground state.", "An estimate puts this formula's other structure higher. It rests on a stored DFT result in the DFT code's r²SCAN+rVV10, shifted by a fit to the scale of the DFT code's r²SCAN. Only the shift depends on a structure that a learned potential relaxed."]}, "run_times": {"this_property": ["r²SCAN single point with band energies, 6 runs (24 atoms, 30 k-points): from 14 s (bands at 57 k-points) to 38 s (bands at 320 k-points) on 16 vCPUs (AMD EPYC), summing to 2.8 min.", "r²SCAN single point with band energies (24 atoms, 30 k-points, bands at 1 k-point): 10 s on 4 vCPUs (AMD EPYC).", "BoltzTraP2, band interpolation and Boltzmann transport (24 atoms, 6 bands, 716 irreducible k-points): 40 s on 4 vCPUs (AMD EPYC).", "Together these used 48 vCPU-minutes."]}}